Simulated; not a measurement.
{"material": "amorphous Ga₀.₆Mg₀.₄O₁.₁₁N₀.₁₂ on GaN", "family": "amorphous insulators on GaN and silicon carbide", "design": {"channel": "GaN", "host": "Ga", "guest": "Mg", "share": 0.4, "nitrogen": 0.1}, "what": "one cell of amorphous Ga₀.₆Mg₀.₄O₁.₁₁N₀.₁₂", "formula": "Ga35Mg23N7O65", "method": "Quenched from the melt with the learned potential PET-MAD, which also gave the vibrations, and relaxed with its cell in r²SCAN (our DFT code). The gap with vibrations is from one snapshot, so its difference from the gap at rest is noisy. A gap is at Γ. It passes over one filled level for every 20 anions, and up to as many empty ones that are spread over fewer than ten atoms. The optical permittivity is from r²SCAN in VASP.", "check_against_measurements": {"summary": "Barriers for holes were compared with 18 photoemission values from three groups, mostly of simple oxides on GaN. A change of insulator within one group's values was 0.63 eV off, against 1.03 eV for predicting no change, but among the metal oxides alone it was hardly better than predicting no change. Barriers for electrons failed the same check (1.6 eV off, no better than no change), and oxynitrides, the interface's own dipole and the other properties are unchecked.", "properties": {"barrier for holes": {"bar": "missed, with an error in a change of 0.63 eV, where 0.5 was allowed and predicting no change gives 1.03", "least_change_taken_as_resolved": "0.65 eV"}}, "failed": {"barrier for electrons": "an error in a change of 1.63 eV, against a bar of 0.50 and 1.60 for predicting no change"}}, "known_limit": "Against 12 measured cases on GaN and SiC, ten of this method's conduction edges were within about 0.8 eV, as often high as low. MgO's was about 3 eV too low, and that of an oxide of Al and Ti 1.5 eV too high. So a change in the barrier for electrons between insulators was no better than predicting none.", "caveats": ["By our own rule, a cell is partly crystallised if its cations' strongest Bragg peak is over half a perfect crystal's. Glassy ones have 0.15 to 0.4 of it, and some lie between.", "The hybrid's gaps of these glasses can miss those of real films by about 2 eV either way. Silica's is 9.9 eV against a measured 8.9 (Afanas'ev and Stesmans, 2000), and MgO's barriers on GaN are 2.3 eV for holes and 0.1 for electrons, against a measured 1.2 and 2.8 (Supardan and colleagues, 2019)."], "quench_ps": 14.7, "partly_crystallised": false, "density_g_cm3": 4.395, "optical_permittivity_zz": 3.407, "gap_ev": {"r2scan": 2.631, "hse06": 3.639, "dielectric_dependent_pbe0": 4.767, "dielectric_dependent_pbe0_with_vibrations": 4.565}, "cations": {"Ga": {"anions_around": 4.2, "median_bond_angstrom": 1.89}, "Mg": {"anions_around": 4.739, "median_bond_angstrom": 2.046}}, "largest_force_left_ev_angstrom": 0.07, "structure_from_learned_potential": {"lattice_angstrom": [[11.638, 0.0, 0.0], [0.0, 11.638, 0.0], [0.0, 0.0, 11.638]], "sites_fractional": [["O", 0.7248, 0.7124, 0.3067], ["O", 0.359, 0.9692, 0.405], ["O", 0.0439, 0.476, 0.1327], ["O", 0.897, 0.9691, 0.6573], ["Ga", 0.0422, 0.5915, 0.027], ["O", 0.1124, 0.8473, 0.5863], ["O", 0.0036, 0.1752, 0.5217], ["Mg", 0.0487, 0.0951, 0.1055], ["O", 0.1297, 0.3445, 0.6068], ["Ga", 0.5105, 0.7808, 0.647], ["Mg", 0.7898, 0.4588, 0.45], ["Mg", 0.1869, 0.4474, 0.2305], ["Mg", 0.5687, 0.6316, 0.0554], ["Ga", 0.3272, 0.5874, 0.6004], ["Ga", 0.8972, 0.7215, 0.8418], ["Ga", 0.6047, 0.6781, 0.4036], ["N", 0.3802, 0.3882, 0.7766], ["O", 0.1637, 0.6967, 0.0378], ["Ga", 0.9583, 0.3078, 0.6145], ["Ga", 0.7664, 0.8622, 0.308], ["O", 0.1133, 0.4932, 0.9156], ["O", 0.202, 0.128, 0.4145], ["O", 0.2013, 0.2676, 0.8796], ["O", 0.5684, 0.7736, 0.956], ["Ga", 0.0638, 0.2022, 0.3724], ["Mg", 0.6251, 0.9652, 0.1077], ["O", 0.9114, 0.681, 0.0076], ["Mg", 0.2798, 0.8667, 0.5381], ["O", 0.5541, 0.2521, 0.9485], ["O", 0.7769, 0.8875, 0.1474], ["O", 0.7635, 0.1447, 0.3998], ["Ga", 0.5721, 0.1262, 0.8541], ["O", 0.8333, 0.3313, 0.1853], ["O", 0.35, 0.1944, 0.5811], ["Mg", 0.0694, 0.9277, 0.7277], ["Ga", 0.3735, 0.144, 0.4321], ["O", 0.8323, 0.9237, 0.4417], ["Ga", 0.4607, 0.8881, 0.3087], ["O", 0.7975, 0.2413, 0.612], ["O", 0.019, 0.0322, 0.8664], ["Ga", 0.1015, 0.1586, 0.8234], ["Ga", 0.7193, 0.2945, 0.7427], ["O", 0.3488, 0.6558, 0.8605], ["O", 0.4135, 0.693, 0.085], ["N", 0.4785, 0.6137, 0.664], ["O", 0.0853, 0.5925, 0.467], ["Ga", 0.1432, 0.8571, 0.9769], ["O", 0.7046, 0.5871, 0.5165], ["Mg", 0.6301, 0.3908, 0.0007], ["O", 0.2721, 0.5824, 0.2568], ["N", 0.8287, 0.8692, 0.8876], ["O", 0.4127, 0.1105, 0.8245], ["Ga", 0.6631, 0.8619, 0.8672], ["O", 0.9836, 0.1408, 0.2516], ["Mg", 0.9486, 0.6419, 0.3937], ["O", 0.0063, 0.2386, 0.0064], ["O", 0.6646, 0.1196, 0.1811], ["Ga", 0.7123, 0.5177, 0.8315], ["O", 0.5704, 0.5271, 0.9149], ["O", 0.4578, 0.9556, 0.1617], ["Ga", 0.8871, 0.2676, 0.9016], ["Ga", 0.1211, 0.3536, 0.997], ["Mg", 0.0787, 0.6733, 0.6127], ["O", 0.9061, 0.448, 0.5669], ["O", 0.3869, 0.1635, 0.0619], ["O", 0.9021, 0.7324, 0.5356], ["O", 0.2319, 0.3428, 0.1102], ["Ga", 0.365, 0.6183, 0.3796], ["Ga", 0.4449, 0.5344, 0.809], ["O", 0.6352, 0.8606, 0.714], ["O", 0.3751, 0.2565, 0.3083], ["Ga", 0.4475, 0.2905, 0.6638], ["Mg", 0.8471, 0.592, 0.6381], ["O", 0.6742, 0.3698, 0.3725], ["Mg", 0.2, 0.4089, 0.7533], ["O", 0.8643, 0.5201, 0.312], ["Mg", 0.8558, 0.089, 0.5308], ["Mg", 0.4968, 0.3748, 0.3667], ["O", 0.6187, 0.9313, 0.3133], ["Ga", 0.1402, 0.4474, 0.4798], ["Ga", 0.0623, 0.8373, 0.2255], ["Ga", 0.9566, 0.406, 0.2514], ["N", 0.7712, 0.3748, 0.8848], ["O", 0.9891, 0.2626, 0.7698], ["O", 0.4671, 0.7346, 0.3127], ["O", 0.2005, 0.5738, 0.69], ["Mg", 0.5419, 0.2088, 0.1108], ["O", 0.3201, 0.7126, 0.5003], ["O", 0.7606, 0.6556, 0.782], ["O", 0.7906, 0.1446, 0.85], ["Ga", 0.9818, 0.8688, 0.4927], ["Ga", 0.2784, 0.7016, 0.157], ["O", 0.0663, 0.914, 0.3658], ["Ga", 0.6332, 0.0856, 0.3349], ["Mg", 0.8212, 0.1769, 0.2431], ["O", 0.9809, 0.6351, 0.7449], ["O", 0.5338, 0.1513, 0.4314], ["Mg", 0.8217, 0.6395, 0.1865], ["Mg", 0.1793, 0.647, 0.8388], ["O", 0.2152, 0.0765, 0.165], ["Mg", 0.1823, 0.1769, 0.5809], ["O", 0.6992, 0.5441, 0.121], ["O", 0.189, 0.0599, 0.7199], ["N", 0.3027, 0.9107, 0.9448], ["O", 0.3013, 0.4824, 0.4768], ["O", 0.0976, 0.8015, 0.8385], ["O", 0.5935, 0.7957, 0.5109], ["O", 0.527, 0.3602, 0.5419], ["O", 0.588, 0.2057, 0.7129], ["Ga", 0.3285, 0.9877, 0.7853], ["Ga", 0.2947, 0.2184, 0.1805], ["Ga", 0.8672, 0.0126, 0.8119], ["O", 0.6719, 0.4453, 0.6947], ["Ga", 0.4061, 0.7736, 0.9485], ["N", 0.0337, 0.9172, 0.0833], ["O", 0.2265, 0.8362, 0.2209], ["Mg", 0.6592, 0.2484, 0.5017], ["O", 0.9554, 0.7279, 0.249], ["O", 0.378, 0.8788, 0.6788], ["N", 0.0842, 0.3611, 0.3449], ["O", 0.5091, 0.5453, 0.4042], ["O", 0.5654, 0.3635, 0.1609], ["Ga", 0.5768, 0.5104, 0.5786], ["Ga", 0.8896, 0.8603, 0.0397], ["O", 0.6127, 0.9996, 0.9382], ["Mg", 0.75, 0.8361, 0.5802], ["Ga", 0.7012, 0.4176, 0.2227], ["Mg", 0.3766, 0.2576, 0.9062], ["Ga", 0.3408, 0.0089, 0.0714], ["Mg", 0.211, 0.9873, 0.3168]]}, "structure_after_r2scan": {"lattice_angstrom": [[11.487, 0.148, -0.203], [0.148, 11.684, -0.125], [-0.203, -0.125, 11.654]], "sites_fractional": [["O", 0.7344, 0.7051, 0.3169], ["O", 0.3628, 0.967, 0.4037], ["O", 0.0384, 0.4883, 0.1408], ["O", 0.8951, 0.9744, 0.6651], ["Ga", 0.0452, 0.5907, 0.0272], ["O", 0.112, 0.8425, 0.5902], ["O", 0.0065, 0.1735, 0.5216], ["Mg", 0.0459, 0.0942, 0.1028], ["O", 0.1311, 0.3433, 0.6074], ["Ga", 0.5109, 0.7795, 0.6449], ["Mg", 0.7937, 0.4506, 0.4511], ["Mg", 0.1837, 0.4518, 0.2416], ["Mg", 0.5691, 0.638, 0.0496], ["Ga", 0.3221, 0.5891, 0.5925], ["Ga", 0.9024, 0.7248, 0.8411], ["Ga", 0.6083, 0.6757, 0.4047], ["N", 0.3817, 0.3899, 0.7751], ["O", 0.1629, 0.6983, 0.0316], ["Ga", 0.9607, 0.3047, 0.6176], ["Ga", 0.7744, 0.8539, 0.3055], ["O", 0.1144, 0.4901, 0.9176], ["O", 0.2052, 0.1287, 0.4116], ["O", 0.2074, 0.2659, 0.8801], ["O", 0.5662, 0.7778, 0.9502], ["Ga", 0.0621, 0.2006, 0.3713], ["Mg", 0.6212, 0.9621, 0.1078], ["O", 0.9104, 0.6813, 0.0094], ["Mg", 0.2748, 0.8676, 0.5322], ["O", 0.5586, 0.2552, 0.954], ["O", 0.7685, 0.8697, 0.1439], ["O", 0.7685, 0.144, 0.401], ["Ga", 0.5822, 0.1297, 0.8576], ["O", 0.8274, 0.3273, 0.1773], ["O", 0.3534, 0.1922, 0.5821], ["Mg", 0.0682, 0.9294, 0.7272], ["Ga", 0.3783, 0.1408, 0.4335], ["O", 0.8361, 0.9236, 0.4411], ["Ga", 0.4636, 0.8855, 0.3072], ["O", 0.7988, 0.2424, 0.6145], ["O", 0.0278, 0.0352, 0.8749], ["Ga", 0.1059, 0.158, 0.8231], ["Ga", 0.72, 0.3004, 0.7423], ["O", 0.3423, 0.6586, 0.8552], ["O", 0.4148, 0.6992, 0.0794], ["N", 0.4762, 0.6139, 0.66], ["O", 0.0691, 0.5894, 0.4614], ["Ga", 0.1371, 0.8619, 0.9767], ["O", 0.7075, 0.5814, 0.5158], ["Mg", 0.6329, 0.3964, 0.004], ["O", 0.2758, 0.5833, 0.2477], ["N", 0.8304, 0.8707, 0.888], ["O", 0.4192, 0.1085, 0.8257], ["Ga", 0.6634, 0.8635, 0.8672], ["O", 0.9814, 0.1359, 0.2495], ["Mg", 0.9221, 0.6433, 0.3962], ["O", 0.0121, 0.2438, 0.0108], ["O", 0.6625, 0.1144, 0.1846], ["Ga", 0.7123, 0.5219, 0.8346], ["O", 0.5697, 0.5308, 0.9123], ["O", 0.4558, 0.952, 0.1609], ["Ga", 0.8891, 0.2693, 0.9059], ["Ga", 0.1287, 0.3518, 0.9956], ["Mg", 0.0681, 0.6704, 0.6093], ["O", 0.9095, 0.4453, 0.5714], ["O", 0.3883, 0.165, 0.0616], ["O", 0.8999, 0.735, 0.5432], ["O", 0.2311, 0.3475, 0.1191], ["Ga", 0.3657, 0.6218, 0.3741], ["Ga", 0.4418, 0.5378, 0.8037], ["O", 0.6347, 0.8624, 0.7137], ["O", 0.3823, 0.2505, 0.3097], ["Ga", 0.4493, 0.293, 0.6615], ["Mg", 0.8414, 0.5868, 0.6439], ["O", 0.6759, 0.3648, 0.3721], ["Mg", 0.2016, 0.4114, 0.752], ["O", 0.8537, 0.5128, 0.3076], ["Mg", 0.8602, 0.0885, 0.5347], ["Mg", 0.4972, 0.3759, 0.3596], ["O", 0.6235, 0.9251, 0.3129], ["Ga", 0.1315, 0.4462, 0.4811], ["Ga", 0.0624, 0.8366, 0.2305], ["Ga", 0.9536, 0.4026, 0.243], ["N", 0.7723, 0.3784, 0.8865], ["O", 0.9892, 0.261, 0.7728], ["O", 0.4702, 0.732, 0.3101], ["O", 0.1983, 0.5735, 0.6837], ["Mg", 0.5443, 0.2143, 0.1141], ["O", 0.3158, 0.7134, 0.4938], ["O", 0.7612, 0.6569, 0.7867], ["O", 0.792, 0.1455, 0.8594], ["Ga", 0.9854, 0.8636, 0.4881], ["Ga", 0.2809, 0.7022, 0.1513], ["O", 0.0759, 0.9137, 0.3718], ["Ga", 0.6377, 0.0783, 0.3379], ["Mg", 0.8173, 0.1778, 0.245], ["O", 0.9839, 0.6289, 0.7479], ["O", 0.5402, 0.139, 0.4397], ["Mg", 0.8223, 0.64, 0.1795], ["Mg", 0.1692, 0.6471, 0.8345], ["O", 0.2161, 0.0784, 0.1613], ["Mg", 0.1853, 0.1757, 0.5794], ["O", 0.6974, 0.5444, 0.1174], ["O", 0.188, 0.0605, 0.7167], ["N", 0.2966, 0.9146, 0.9399], ["O", 0.2936, 0.4831, 0.469], ["O", 0.0827, 0.8031, 0.8394], ["O", 0.5945, 0.7938, 0.5118], ["O", 0.5263, 0.3592, 0.5397], ["O", 0.5903, 0.2099, 0.7181], ["Ga", 0.3317, 0.9893, 0.7836], ["Ga", 0.2956, 0.2189, 0.1807], ["Ga", 0.8697, 0.0128, 0.8208], ["O", 0.6766, 0.4507, 0.6933], ["Ga", 0.4017, 0.777, 0.943], ["N", 0.0295, 0.9155, 0.0892], ["O", 0.2272, 0.8336, 0.2222], ["Mg", 0.6601, 0.2473, 0.4995], ["O", 0.9451, 0.7402, 0.2606], ["O", 0.3765, 0.8789, 0.6758], ["N", 0.0789, 0.3577, 0.344], ["O", 0.5093, 0.5445, 0.4051], ["O", 0.5617, 0.3705, 0.1653], ["Ga", 0.5756, 0.5102, 0.5745], ["Ga", 0.8865, 0.8554, 0.042], ["O", 0.6175, 0.0018, 0.9413], ["Mg", 0.7523, 0.8438, 0.5829], ["Ga", 0.7023, 0.4241, 0.2267], ["Mg", 0.3834, 0.2583, 0.9036], ["Ga", 0.3409, 0.0125, 0.067], ["Mg", 0.2138, 0.9889, 0.3112]]}, "run_times": ["r²SCAN and HSE06 on the channel's crystal in our DFT code (4 atoms): 11 s on 16 vCPUs (Intel Xeon).", "melt, quench and vibrations of the glass with PET-MAD, 6 runs (130 atoms): 2,520 to 3,074 s each on 4 vCPUs (AMD EPYC).", "r²SCAN relaxation of the glass in our DFT code, 6 runs (130 atoms): 175 to 736 s each on 16 vCPUs (Intel Xeon).", "levels of the glass in our DFT code, once with HSE06 and twice with dielectric-dependent PBE0, 6 runs (130 atoms): 606 to 897 s each on 16 vCPUs (Intel Xeon).", "melt and quench of the insulator on the channel with PET-MAD, 10 runs (311 atoms): 611 to 3,548 s each on 16 vCPUs (AMD EPYC, Intel Xeon).", "r²SCAN relaxation of the stack in our DFT code, 10 runs (401 atoms): 311 to 645 s each on 16 vCPUs (AMD EPYC, Intel Xeon)."]}